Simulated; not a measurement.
{"formula": "BaMg2Sn4", "space_group": "Immm", "property": "Bader charges", "method": {"name": "r²SCAN, with Bader's analysis of the density", "program": "our DFT code", "known_error": "In our tests on over 100 crystals, our DFT code's and VASP's mean charges of an element differed by 0.01 e in the median, and by about 0.3 e at most, in perchlorates, where our DFT code's match a calculation with all the electrons."}, "notes": ["Sites are numbered by element in the order of the structure's list, and are given only where an element's atoms differ by 0.05 e or more.", "A Bader charge is not an oxidation state: in a salt it's usually smaller, and in an alloy it also counts how the atoms share the space.", "Our own script averages the atoms' charges, and gives any maximum of the density on a bond between two like atoms of a non-metal or metalloid to those atoms.", "Electrons between the atoms, as in an electride, count as an atom's unless the density has a maximum there.", "The values leave out spin–orbit coupling.", "The remaining notes are on the crystal's structure and ground state.", "r²SCAN puts grey tin, the reference for Sn, about 0.1 eV per atom too far below white tin, the metal (against the real difference in Mehl et al., arXiv:2010.07168). So a metal's formation energy can be about 0.1 eV too high for each Sn atom, as our fit to measured intermetallics also finds, with a wide scatter. That changes its energy above the hull only where elemental Sn is a competing phase."], "structure": {"cell": {"a": 4.416, "b": 4.597, "c": 20.744}, "sites": [["Ba", "2a", 0, 0, 0], ["Mg", "4j", 0.5, 0, 0.1792], ["Sn", "4i", 0, 0, 0.4113], ["Sn", "4j", 0.5, 0, 0.3195]], "relaxed_in": "r²SCAN", "starting_structure": "a calculated one from the Alexandria database"}, "values": {"mean_charges_e": {"Ba": 1.28, "Mg": 1.49, "Sn": -1.07}, "charges_of_unlike_sites_e": {"Sn1": -1.1, "Sn2": -1.03}, "mean_basin_volumes_Å3": {"Ba": 30.2, "Mg": 8.4, "Sn": 40.9}}, "ground_state": {"method": "r²SCAN", "program": "our DFT code", "energy_above_hull_meV_per_atom": 91, "magnetic_order": "none"}, "run_times": {"this_property": ["Our DFT code, r²SCAN single point with Bader charges (7 atoms, 432 k-points): 22 s on 4 vCPUs (AMD EPYC)."]}}